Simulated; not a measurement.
{"formula": "NiGeF6", "space_group": "P-31c", "property": "effective masses", "method": {"name": "r²SCAN+U without spin–orbit coupling or phonons, as the bare bands' conductivity masses, averaged over each edge's carriers at 300 K", "program": "The DFT code and BoltzTraP2 26.3.1"}, "notes": ["A carrier's mass is the harmonic mean over directions.", "The distance to the next band is the least at one k-point, among the states within 0.1 eV of the edge.", "The moments are held in their order, which a real crystal may have lost at 300 K. Another order, even of nearly the same energy, can halve or double a heavy mass.", "Values are capped at 50 mₑ. A heavier mass is only rough, and the interpolation's noise can make it far too light.", "These masses can depend strongly on the U, and with the same U two codes differed by a quarter in one of our tests. Real carriers in such a crystal may hop as small polarons, which are left out.", "Coordinates of k are in the reciprocal axes of the conventional cell.", "The remaining notes are on the crystal's structure and ground state.", "In our tests on five chlorides and bromides, the gap in r²SCAN with a U was up to 1.5 eV too narrow. We have tested no fluoride, whose gap may be several eV too narrow.", "r²SCAN+U can choose the wrong magnetic order, or give one to a crystal that really has none."], "caution": "Some of these results are doubtful; see the notes after them.", "values": {"electron_mass_mₑ": 13, "electron_masses_by_direction_mₑ": {"in the ab plane": 10, "along c": 21}, "electron_density_of_states_mass_mₑ": 13, "effective_density_of_conduction_states_at_300_K_per_cm3": 1.1e+21, "conduction_bottom_at": "near k = (0.33, 0.33, 0.13)", "distance_to_the_next_conduction_band_of_its_spin_eV": 0.11, "hole_mass_mₑ": "over 50", "hole_masses_by_direction_mₑ": {"in the ab plane": "over 50", "along c": "over 50"}, "hole_density_of_states_mass_mₑ": 46, "effective_density_of_valence_states_at_300_K_per_cm3": 7.8e+21, "valence_top_at": "near k = (0.46, 0.08, 0.28)", "distance_to_the_next_valence_band_of_its_spin_eV": 0.0}, "structure": {"cell": {"a": 4.785, "c": 8.95}, "sites": [["Ni", "2c", "1/3", "2/3", 0.25], ["Ge", "2b", 0, 0, 0], ["F", "12i", 0.011, 0.313, 0.1166]], "relaxed_in": "r²SCAN+U (U = 2.4 eV on Ni)", "starting_structure": "a calculated one from the Alexandria database"}, "ground_state": {"method": "r²SCAN+U", "program": "dft", "energy_above_hull_meV_per_atom": 15, "magnetic_order": "antiferromagnetic"}, "notes_on_the_results": {"notes": ["The valence band comes within 0.02 eV of its top at a point near k = (0.22, 0.22, 0.35) too.", "Holes, whose edge lies at a point near k = (0.46, 0.08, 0.28): 50 mₑ in the ab plane and 58 along c, with a harmonic mean of 52. Their band comes within 0.02 eV of that edge at a point near k = (0.22, 0.22, 0.35). Their density-of-states mass, with all bands and valleys, is 46.0 mₑ. At the edge's own wavevector, the next band of its spin lies 0.03 eV lower. Among the states within 0.1 eV of the edge, that vertical distance falls to zero.", "HSE06 puts the valence top at M, so the holes' masses may differ from these.", "The remaining notes are on the crystal's structure and ground state.", "The crystal lies 15 meV per atom above another structure of this formula, one built by analogy with a form of NiSnF₆, in space group R-3."], "on_the_method": {"known_error": "We have no test on magnets or on bands as narrow as its electrons' and holes', whose masses depend strongly on the functional and the U, and whose real carriers often hop as small polarons."}}, "run_times": {"this_property": ["r²SCAN+U single point with band energies, 5 runs (16 atoms, 320 k-points, spin-polarised): from 13 s (bands at 2 k-points) to 52 s (bands at 320 k-points) on 16 vCPUs (AMD EPYC), summing to 2.5 min.", "BoltzTraP2, band interpolation and Boltzmann transport (16 atoms, 16 bands, 65 irreducible k-points): 8 s on 4 vCPUs (AMD EPYC).", "Together these used 41 vCPU-minutes."]}}